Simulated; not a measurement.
{"material": "amorphous SiO₂/largely crystalline HfO₂ with an oxide layer of 75% Y and 25% P", "family": "dipole layers between amorphous silica and largely crystalline hafnia", "design": {"dopant": "P", "codopant": "Y", "share": 75}, "added_cations_1e14_per_cm2": {"P": 1.81, "Y": 5.44}, "method": "Learned potentials made this structure. NEP89 quenched the two films, and PET-MAD relaxed them, and then, with every mass set to 25 u, melted the middle of the stack at 5000 K, held it at 3200 K for 4.5 ps, cooled it to 1400 K in 9 ps and then to 100 K, and relaxed it. r²SCAN at 500 eV (PAW, Γ point, dipole correction) then relaxed it for up to 12 steps, towards 0.12 eV/Å. Atoms tagged 0 stayed where the potentials put them, and those tagged 2 moved as one body. The undoped stacks' and crystalline oxides' values were calculated beforehand in the DFT code, with the same PAW files. A threshold shift is the vacuum step of a blank, which is the same stack with a layer of HfO₂, less this stack's. In trials with P alone, no chain of bonds joined the silica to the hafnia in 3 of 16 cells. The shift of such a cell is that of two separate faces with the oxide between them, and not of a bonded gate stack.", "check_against_measurements": "This method missed its check: for six elements, differences between mean shifts were 0.32 V off, where 0.25 was allowed and predicting no change gives 0.44. That supports a large change's direction, and not its size. The other quantities are unchecked. No measured shift was compared for P. Measured with Y alone, in other stacks: −0.14 V for 0.1 nm of its oxide, and −0.22 V for 0.7 nm (Zheng et al., IEEE Transactions on Electron Devices, 2022).", "limits": "There is no silicon channel, gate metal or fixed charge, and the layer was put at the interface by hand. The potentials have no explicit long-range electrostatics. PET-MAD's energies favour large dipoles more than r²SCAN's do, so it probably exaggerates differences between layers. The slab's free faces can set its gap. The melt's height is fixed by an assumed volume for each oxide, which the added thickness mostly repeats.", "note": "This is one small glass. Its step scatters from glass to glass by 0.6 to 1.2 V, depending on the layer, so only the mean of many is a prediction. A state's shares are as the DFT code divides it among the atoms, and another division would give other shares.", "zero_of_the_shifts": "The blank only adds HfO₂ to HfO₂, which should shift nothing, yet its vacuum step lies 0.26 ± 0.05 V from that of the stack with no layer, for an unknown cause. So the zero of these shifts is unsure by about that much, and those from the blank were mostly more negative than the measured ones.", "threshold_shift_of_all_cells_V": {"mean": -0.339, "standard_error": 0.076, "cells": 128, "mean_from_the_stack_with_no_layer": -0.074}, "r2SCAN": {"vacuum_step_hafnia_less_silica_eV": -1.202, "slab_gap_eV": 4.463, "highest_filled_state_shares": {"O": 0.95, "Si": 0.01, "Hf": 0.04, "P": 0.0, "Y": 0.01}, "lowest_empty_state_shares": {"O": 0.39, "Si": 0.0, "Hf": 0.6, "P": 0.0, "Y": 0.0}, "threshold_shift_V": 0.186, "largest_force_left_eV_per_angstrom": 0.386, "dopants": {"P": {"effective_coordination_number": 3.96, "oxygen_bond_angstrom": 1.545, "share_of_its_oxygens_on_Si": 0.0, "share_of_its_oxygens_on_Hf": 0.5}, "Y": {"effective_coordination_number": 5.27, "oxygen_bond_angstrom": 2.257, "share_of_its_oxygens_on_Si": 0.3, "share_of_its_oxygens_on_Hf": 0.56}}, "Si_O_Si_bridges": 46, "oxygens_on_one_Si": 5, "O_O_bonds": 0}, "structure_from_the_learned_potentials": {"cell_angstrom": [10.5, 10.5, 30.0], "elements": "O Si O O O Si Si Si Si O O Si O O O O Si O O O O O O Si O Si O O O O O Si O O O O Si O O Si O O Si O Si Si O O O Si Si Si Si O Si Si O Si O O O Si Si O O O O O O O O O O Hf O O O Hf Hf Hf O O O Hf O O O O Hf Hf Hf Hf O Hf Hf O O O O O Hf Hf O O O Hf Hf Hf O O O O O O O Hf O O O O O O O Hf O O Hf Hf Hf O O Hf O O O O Hf O O O O O O Hf O O O O P Y O O O Y O O O Y O Y O O Y O Y P", "tags": "1001110111111100000110001101011101111010101110000101000111010000011100012222111221212111111121221122212122212222111211122112121221112211221122121111111111111111111111", "positions_angstrom": [[4.289, 9.606, 12.155], [4.524, 10.298, 6.084], [1.972, 4.996, 6.63], [3.265, 0.069, 9.997], [9.159, 4.16, 11.76], [5.125, 3.92, 12.47], [3.104, 3.962, 7.2], [0.988, 6.738, 14.143], [5.737, 9.23, 11.421], [0.891, 8.452, 10.568], [9.265, 4.604, 16.271], [0.668, 9.084, 12.043], [3.376, 1.676, 12.153], [7.394, 2.981, 10.728], [4.598, 0.019, 7.722], [3.506, 0.895, 5.421], [0.924, 6.164, 7.095], [7.426, 4.479, 6.477], [9.435, 8.549, 8.794], [0.181, 5.791, 13.107], [7.007, 10.065, 11.868], [1.912, 10.171, 7.026], [0.801, 6.593, 8.664], [9.848, 1.529, 6.428], [1.298, 8.081, 13.19], [9.465, 5.68, 12.072], [3.828, 8.836, 5.86], [8.701, 1.477, 12.369], [4.62, 3.964, 6.533], [1.247, 2.851, 13.49], [3.734, 3.833, 13.305], [10.418, 7.526, 9.647], [3.237, 8.404, 8.378], [6.401, 3.091, 12.953], [5.948, 7.71, 11.927], [2.202, 3.772, 11.088], [3.138, 0.216, 11.6], [7.57, 10.186, 7.677], [5.598, 5.495, 12.87], [2.565, 8.672, 6.904], [9.621, 9.519, 12.242], [9.697, 3.078, 6.835], [8.061, 3.003, 12.372], [3.377, 6.137, 10.967], [6.732, 6.293, 11.985], [2.15, 1.126, 6.304], [9.974, 0.565, 7.741], [9.91, 5.659, 6.711], [6.497, 2.114, 7.064], [3.374, 4.657, 10.318], [7.138, 0.727, 6.494], [8.536, 0.093, 11.62], [8.919, 4.444, 7.183], [8.658, 4.427, 8.802], [4.135, 9.626, 9.007], [7.323, 4.243, 9.742], [5.454, 9.176, 9.836], [2.481, 3.033, 12.539], [6.092, 4.233, 8.679], [1.677, 10.324, 12.128], [2.488, 2.455, 7.2], [8.942, 10.105, 8.56], [6.124, 3.7, 7.136], [1.508, 7.546, 6.421], [8.492, 1.073, 5.649], [7.015, 5.656, 10.558], [8.755, 0.216, 10.032], [9.665, 6.59, 10.736], [3.309, 4.565, 8.665], [6.03, 0.002, 5.548], [0.724, 1.404, 5.571], [4.75, 3.914, 10.896], [3.591, 2.747, 22.761], [5.341, 3.864, 23.042], [0.094, 5.274, 22.561], [5.334, 5.235, 24.511], [8.715, 2.068, 16.888], [7.083, 0.302, 20.426], [7.236, 5.31, 20.498], [7.094, 1.281, 24.152], [7.091, 0.024, 22.57], [5.386, 1.543, 20.781], [1.84, 10.485, 24.524], [5.308, 2.876, 19.236], [7.088, 7.998, 22.753], [5.456, 9.422, 20.819], [9.864, 6.455, 18.637], [0.664, 0.868, 15.876], [2.029, 8.158, 18.947], [3.572, 0.323, 20.406], [0.002, 5.343, 20.41], [0.27, 5.637, 17.023], [3.579, 5.275, 22.561], [8.715, 2.803, 18.697], [8.844, 3.863, 23.045], [8.837, 5.237, 24.512], [1.802, 1.368, 20.491], [3.701, 4.272, 18.779], [8.846, 10.485, 24.522], [5.341, 10.486, 24.525], [5.338, 9.116, 23.052], [3.336, 5.374, 20.456], [3.588, 0.023, 22.568], [0.103, 8.883, 19.368], [0.093, 2.748, 22.763], [3.584, 6.526, 24.146], [1.841, 3.865, 23.049], [0.201, 0.119, 20.416], [0.092, 0.025, 22.564], [0.087, 7.999, 22.756], [5.345, 2.428, 24.572], [1.833, 7.678, 24.576], [5.406, 4.389, 16.156], [1.615, 6.582, 20.334], [0.191, 6.932, 15.494], [3.592, 1.278, 24.152], [6.784, 1.495, 18.647], [8.713, 9.422, 20.953], [5.328, 4.352, 20.845], [1.844, 2.427, 24.579], [5.339, 7.675, 24.574], [10.44, 3.933, 18.835], [7.088, 6.958, 15.635], [7.086, 6.528, 24.141], [8.816, 4.051, 20.896], [7.084, 5.274, 22.557], [5.36, 8.286, 19.004], [8.839, 9.116, 23.048], [0.093, 1.276, 24.152], [7.107, 4.039, 18.89], [4.046, 7.061, 19.756], [8.764, 7.991, 19.453], [7.095, 2.749, 22.758], [8.834, 7.678, 24.573], [7.226, 9.417, 18.792], [1.765, 4.087, 20.848], [1.837, 9.116, 23.049], [3.586, 7.998, 22.762], [9.517, 9.799, 17.013], [2.096, 6.627, 17.641], [1.838, 5.236, 24.523], [8.842, 2.428, 24.579], [8.94, 1.326, 20.114], [0.087, 6.53, 24.146], [6.272, 9.344, 15.852], [8.887, 6.622, 20.918], [0.446, 0.918, 18.354], [3.794, 1.649, 18.778], [5.871, 7.86, 15.769], [3.567, 5.371, 16.395], [6.878, 6.931, 19.388], [5.103, 7.498, 17.108], [1.577, 4.082, 16.622], [7.3, 4.757, 15.262], [1.501, 9.397, 17.264], [8.111, 6.314, 12.83], [1.994, 9.382, 20.892], [1.898, 2.795, 18.695], [3.67, 9.457, 18.867], [7.579, 0.207, 16.947], [4.839, 7.597, 14.671], [8.532, 3.331, 13.996], [10.352, 2.856, 15.156], [2.485, 6.179, 14.415], [3.716, 7.124, 12.842], [0.423, 10.456, 17.066]]}, "structure_after_r2SCAN": {"cell_angstrom": [10.5, 10.5, 30.0], "elements": "O Si O O O Si Si Si Si O O Si O O O O Si O O O O O O Si O Si O O O O O Si O O O O Si O O Si O O Si O Si Si O O O Si Si Si Si O Si Si O Si O O O Si Si O O O O O O O O O O Hf O O O Hf Hf Hf O O O Hf O O O O Hf Hf Hf Hf O Hf Hf O O O O O Hf Hf O O O Hf Hf Hf O O O O O O O Hf O O O O O O O Hf O O Hf Hf Hf O O Hf O O O O Hf O O O O O O Hf O O O O P Y O O O Y O O O Y O Y O O Y O Y P", "tags": "1001110111111100000110001101011101111010101110000101000111010000011100012222111221212111111121221122212122212222111211122112121221112211221122121111111111111111111111", "positions_angstrom": [[4.292, 9.644, 12.121], [4.524, 10.298, 6.084], [1.972, 4.996, 6.63], [3.242, 0.072, 9.969], [9.133, 4.179, 11.638], [5.119, 3.968, 12.46], [3.104, 3.962, 7.2], [0.945, 6.735, 13.987], [5.746, 9.26, 11.409], [0.884, 8.495, 10.538], [9.034, 4.555, 16.398], [0.657, 9.148, 12.001], [3.427, 1.708, 12.094], [7.327, 2.999, 10.734], [4.598, 0.019, 7.722], [3.506, 0.895, 5.421], [0.924, 6.164, 7.095], [7.426, 4.479, 6.477], [9.435, 8.549, 8.794], [0.269, 5.753, 12.895], [7.003, 10.107, 11.879], [1.912, 10.171, 7.026], [0.801, 6.593, 8.664], [9.848, 1.529, 6.428], [1.268, 8.115, 13.114], [9.459, 5.692, 11.979], [3.828, 8.836, 5.86], [8.663, 1.525, 12.386], [4.62, 3.964, 6.533], [1.256, 2.794, 13.369], [3.732, 3.852, 13.302], [10.425, 7.546, 9.625], [3.237, 8.404, 8.378], [6.378, 3.123, 12.988], [5.955, 7.739, 11.892], [2.216, 3.81, 11.056], [3.143, 0.248, 11.567], [7.57, 10.186, 7.677], [5.591, 5.534, 12.864], [2.565, 8.672, 6.904], [9.617, 9.585, 12.228], [9.697, 3.078, 6.835], [8.041, 3.063, 12.334], [3.375, 6.186, 10.893], [6.739, 6.328, 11.98], [2.15, 1.126, 6.304], [9.974, 0.565, 7.741], [9.91, 5.659, 6.711], [6.497, 2.114, 7.064], [3.38, 4.692, 10.293], [7.138, 0.727, 6.494], [8.526, 0.145, 11.608], [8.919, 4.444, 7.183], [8.658, 4.427, 8.802], [4.135, 9.626, 9.007], [7.318, 4.264, 9.739], [5.464, 9.202, 9.828], [2.51, 3.043, 12.478], [6.092, 4.233, 8.679], [1.68, 10.376, 12.098], [2.488, 2.455, 7.2], [8.942, 10.105, 8.56], [6.124, 3.7, 7.136], [1.508, 7.546, 6.421], [8.492, 1.073, 5.649], [6.987, 5.669, 10.551], [8.741, 0.244, 10.023], [9.621, 6.624, 10.665], [3.309, 4.565, 8.665], [6.03, 0.002, 5.548], [0.724, 1.404, 5.571], [4.748, 3.96, 10.896], [3.549, 3.059, 22.366], [5.299, 4.176, 22.648], [0.052, 5.586, 22.166], [5.293, 5.547, 24.117], [8.733, 2.086, 16.518], [7.04, 0.69, 20.052], [7.176, 5.631, 20.092], [7.052, 1.593, 23.757], [7.05, 0.336, 22.175], [5.36, 1.837, 20.286], [1.798, 10.797, 24.129], [5.241, 3.258, 18.535], [7.047, 8.31, 22.358], [5.367, 9.705, 20.397], [9.768, 6.716, 18.305], [0.365, 0.662, 15.419], [2.023, 8.356, 18.644], [3.604, 0.592, 19.98], [-0.066, 5.658, 20.08], [0.161, 5.704, 16.841], [3.538, 5.587, 22.166], [8.661, 3.134, 18.208], [8.803, 4.175, 22.65], [8.796, 5.55, 24.118], [1.768, 1.609, 20.163], [3.515, 4.535, 18.42], [8.805, 10.797, 24.127], [5.3, 10.798, 24.13], [5.297, 9.428, 22.658], [3.298, 5.677, 20.096], [3.546, 0.335, 22.174], [0.116, 9.066, 19.129], [0.052, 3.06, 22.368], [3.543, 6.838, 23.751], [1.8, 4.177, 22.654], [0.157, 0.364, 20.037], [0.051, 0.338, 22.17], [0.046, 8.312, 22.361], [5.303, 2.74, 24.177], [1.792, 7.99, 24.181], [5.283, 3.974, 16.467], [1.572, 6.868, 20.054], [-0.022, 6.866, 15.229], [3.551, 1.59, 23.757], [6.784, 1.83, 18.181], [8.699, 9.76, 20.574], [5.274, 4.694, 20.375], [1.802, 2.74, 24.184], [5.297, 7.988, 24.179], [10.429, 4.202, 18.553], [6.777, 6.703, 15.446], [7.044, 6.84, 23.746], [8.752, 4.376, 20.523], [7.042, 5.586, 22.162], [5.315, 8.585, 18.544], [8.798, 9.428, 22.654], [0.052, 1.589, 23.758], [7.114, 4.386, 18.478], [3.979, 7.397, 19.411], [8.715, 8.327, 19.08], [7.054, 3.061, 22.364], [8.793, 7.99, 24.178], [7.153, 9.773, 18.537], [1.731, 4.378, 20.501], [1.795, 9.428, 22.654], [3.545, 8.311, 22.367], [9.359, 9.802, 16.954], [1.954, 6.617, 17.41], [1.796, 5.548, 24.128], [8.801, 2.74, 24.184], [8.955, 1.635, 19.647], [0.046, 6.842, 23.751], [6.121, 9.069, 16.248], [8.815, 6.956, 20.554], [0.537, 0.98, 17.923], [3.73, 1.919, 18.358], [5.649, 7.693, 15.697], [3.386, 5.304, 16.27], [6.833, 7.253, 18.955], [4.752, 7.175, 16.873], [1.415, 4.084, 16.304], [7.169, 4.522, 15.367], [1.344, 9.323, 16.868], [8.147, 6.358, 12.767], [2.029, 9.645, 20.482], [1.821, 2.989, 18.48], [3.628, 9.727, 18.383], [7.478, 0.356, 16.659], [4.787, 7.857, 14.458], [8.538, 3.496, 13.912], [10.368, 2.813, 14.989], [2.449, 6.232, 14.316], [3.658, 7.198, 12.741], [0.296, 10.421, 16.748]]}, "run_times": ["melt and quench of 2 cells with the learned potential PET-MAD, 64 runs (166 atoms): 2,109 to 5,119 s each on 4 vCPUs (AMD EPYC, Intel Xeon).", "r²SCAN relaxation, 128 runs (166 atoms): 110 to 1,414 s each on 16 vCPUs (AMD EPYC, Intel Xeon).", "HSE06 single point, 4 runs (166 atoms): 738 to 1,141 s each on 16 vCPUs (Intel Xeon)."]}